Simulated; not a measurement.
{"formula": "RbPb2NpBr8", "space_group": "P2/m", "property": "orbital make-up of the electronic states", "method": {"name": "r²SCAN+U (U = 1 eV on Np), with Löwdin's projections of the states", "program": "dft", "known_error": "We haven't tested it with a U on an f shell, and without a U another choice of orbitals often changes a share by 10 to 60% of itself, and typically moves a centre by 0.1 eV, or by 0.3 for an early metal's d and 0.7 for a metal's p."}, "notes": ["The DFT code projects the states on free atoms' orbitals, made orthogonal by Löwdin's method, and our own script averages over energy, so counts and shares are approximate.", "A shell's centre is the mean energy of the middle 80% of its filled states, over all its element's atoms, and its marks are the means around their 10% and 90% points. Its count includes its share of the bonds, so a formally empty shell has one too.", "Energies are from the valence-band top, and states are counted down to −12 eV, or −17 for Rb 4p, Pb 6s, Pb 6p, Np 6d and Br 4p. A shell may have gaps between its marks, so its centre is a mean and needn't be a level. Weight in a distant band can pull a mark far out, and the centre too.", "The U lowers the filled states of the shell that it acts on and raises the empty ones, so these figures depend on its size.", "In reality the 5f states of Np are much changed by spin–orbit coupling and by correlation, which are left out, so their figures are only a rough guide.", "The shares of the highest filled and the lowest empty state are means over any states that are degenerate with them. Those within 0.3 eV can differ, since a flatter band nearby can outweigh that state.", "The rest of the states lies in shells that aren't named, such as most elements' outer s, or in no orbital, as between the atoms. Most metals' empty p shells aren't projected on, so their neighbours' counts and shares take in part of that weight.", "The d shell of Np is wide enough to take in part of the neighbours' states, so its weight in the filled states can be too high.", "These states are calculated without spin–orbit coupling, which would split Br 4p, Pb 6p and Rb 4p.", "The remaining notes are on the crystal's structure and ground state.", "The ground state's moments on neptunium are the spins alone, without the orbital moments that spin–orbit coupling brings. The real moments on neptunium, and their order, may be quite different, or they may vanish.", "With spin–orbit coupling a gap in r²SCAN+U is usually too narrow, so it needn't be nearer the real one than the gap without.", "r²SCAN+U can choose the wrong magnetic order, or give one to a crystal that really has none."], "caution": "The crystal's structure or ground state is in some doubt; see the notes after the results.", "values": {"filled_shells": {"Rb 4p": {"electrons_per_atom": 6.0, "centre_eV": -10.01, "lower_mark_eV": -10.1, "upper_mark_eV": -10.0}, "Pb 6s": {"electrons_per_atom": 2.0, "centre_eV": -7.27, "lower_mark_eV": -8.2, "upper_mark_eV": -1.9}, "Pb 6p": {"electrons_per_atom": 1.3, "centre_eV": null, "lower_mark_eV": null, "upper_mark_eV": -2.3}, "Np 6d": {"electrons_per_atom": 1.7, "centre_eV": null, "lower_mark_eV": null, "upper_mark_eV": -1.9}, "Np 5f": {"electrons_per_atom": 4.2, "centre_eV": -0.36, "lower_mark_eV": -1.8, "upper_mark_eV": -0.1}, "Br 4p": {"electrons_per_atom": 5.4, "centre_eV": -2.22, "lower_mark_eV": -3.4, "upper_mark_eV": -1.4}}, "shares_within_0.3_eV_of_the_valence_band_top_percent": {"Np 5f": 85, "Br 4p": 13, "Pb 6p": 1, "the rest": 1}, "shares_within_0.3_eV_of_the_conduction_band_bottom_percent": {"Pb 6p": 45, "Np 5f": 41, "Br 4p": 4, "Np 6d": 4, "the rest": 7}, "shares_of_the_highest_filled_state_percent": {"Np 5f": 76, "Br 4p": 21, "Pb 6s": 3, "the rest": 1}, "shares_of_the_lowest_empty_state_percent": {"Pb 6p": 79, "Br 4p": 4, "Np 6d": 3, "the rest": 13}, "other_spins_edge_below_the_valence_band_top_eV": 0.9, "other_spins_edge_above_the_conduction_band_bottom_eV": 0.03, "top_and_bottom_have_opposite_spins": false}, "structure": {"cell": {"a": 6.989, "b": 9.327, "c": 7.187, "beta": 90.82}, "sites": [["Rb", "1a", 0, 0, 0], ["Pb", "2l", 0.5, 0.2472, 0.5], ["Np", "1b", 0, 0.5, 0], ["Br", "2m", 0.2646, 0, 0.6176], ["Br", "2n", 0.2421, 0.5, 0.6673], ["Br", "4o", 0.2543, 0.2818, 0.1502]], "relaxed_in": "r²SCAN+U (U = 1 eV on Np)", "starting_structure": "a calculated one from the Alexandria database"}, "ground_state": {"method": "r²SCAN+U", "program": "dft", "energy_above_hull_meV_per_atom": 52, "magnetic_order": "ferromagnetic", "kind_of_order_is_decided_in_this_method": false}, "notes_on_the_results": {"notes": ["Part of Pb 6p lies far down, among the s bands, which pull its lower mark down to −14.1 eV, and can pull its centre too, which comes out at −4.20 eV, so neither is given as a value.", "Part of Np 6d lies far down, among the s bands, which pull its lower mark down to −14.5 eV, and can pull its centre too, which comes out at −4.32 eV, so neither is given as a value.", "The highest energy at which Rb 4p holds most of the states is −9.97 eV, and the next band begins 1.95 eV above that.", "The remaining notes are on the crystal's structure and ground state.", "The magnetic order is undecided, since the lowest states are too close to rank with confidence.", "The gap depends on the order: in r²SCAN+U and on the same k-points, another state, with opposed spins and no net moment, has a gap that is 0.06 eV wider.", "The electrons with a U may settle in several states, and this is the lowest that a search found in this cell."]}, "run_times": {"this_property": ["r²SCAN+U single point with density of states (12 atoms, 48 k-points, 384-point k-mesh for the density of states, spin-polarised): 1.8 min on 16 vCPUs (Intel Xeon)."]}}